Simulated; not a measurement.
{"reaction": "[WH5]2 → 2 WH5", "what": "Splitting the dimer of tungsten pentahydride, in the gas", "about": "Each species is calculated as one uncharged molecule in vacuum, in its lowest form found, whatever its form in a real solid, liquid or vapour. Molecules are chosen to fill series, and some have never been made.", "series": ["Splitting the dimer of MH5, in the gas", "Splitting the dimer of WZ5, in the gas"], "method": {"program": "The DFT code, in Gaussian basis sets, with all electrons and scalar relativity (X2C).", "structures": "Shapes, conformers and spins were searched with the learned potential OrbMol-v2. The lowest few of each spin were then relaxed in PBE0-D3(BJ), which also gave the harmonic vibrations. That used x2c-TZVPPall on C and H, and the energies' basis on other atoms.", "energies": "Single points on those structures, each with a search for lower electronic states, in x2c-TZVPPall (quadruple zeta from K on) with added diffuse functions, and with no counterpoise correction. Open shells are unrestricted, and so is a singlet where that lowers it. Each species has the spin that is lowest in ωB97M-V, which is the main method. ωB97M(2) is a double hybrid. Its second-order term can fail badly for a partly filled d shell, above all in the first row.", "CCSD(T)": "On restricted Hartree–Fock orbitals, in x2c-TZVPPall, plus MP2's change on going to x2c-QZVPPall with added diffuse functions. Hf to Hg instead have cc-pwCVTZ-PP and cc-pwCVQZ-PP, with core potentials. The valence is correlated, with any shells just under it, and the rest is frozen. It isn't extrapolated to a complete basis.", "thermal_terms": "An ideal gas at 1 bar, of rigid rotors with PBE0-D3(BJ)'s unscaled harmonic vibrations. The entropy of modes under about 100 cm⁻¹ is damped by Grimme's formula. Only one conformer counts, so entropies and free energies of floppy molecules are rough. All the methods share these terms, and the spin–orbit shift.", "charges_and_bond_orders": "Intrinsic charges and spin populations come from the DFT code's own form of intrinsic atomic orbitals, and bond orders are Wiberg–Mayer indices in similar orbitals.", "spin_orbit_coupling": "Its shift is that of self-consistent two-component PBE0, in a triple-zeta basis with spin–orbit core potentials on heavy atoms. A light degenerate radical has its first-order lowering instead, and a free F, Cl or Br atom has its hydride's shift plus that lowering (an atom's from the DFT code's built-in PBE atom)."}, "check_against_measurements": "This reaction counts as unchecked, as the check had too few cases like it. On 20 measured enthalpies of splitting dimers (halides of Li, Na, K, Al, Ga, In, Sn and Fe, and Al2Me6), ωB97M-V is off by a mean of 5 kJ/mol (3.1%), and passes the marks that were set beforehand.", "check_of_the_search": "Of 139 random reactions that were searched again, with 2.5 times the effort and other random starts, 0 of 263 species and 2 of 32 saddles came out over 4 kJ/mol lower. The largest fall in a barrier was 41 kJ/mol (13%). The reaction enthalpies moved by a mean of 0.1 kJ/mol (0.04%). That leaves out 1 whose repeat hadn't ended.", "doubts": ["Some of these results are doubtful; see the notes after them."], "products_less_reactants": {"enthalpy_at_298_K_kJ_per_mol": {"ωB97M-V": 349.0, "PBE0-D3(BJ)": 375.7, "r²SCAN-D4": 376.7, "ωB97M(2)": 425.3, "CCSD(T)": 407.3}, "agreement": "The 5 values agree on its sign. They span 76 kJ/mol, or 22% of ωB97M-V's.", "its_parts_kJ_per_mol": {"ωB97M-V electronic energy": 359.4, "spin–orbit shift": -0.7, "PBE0-D3(BJ) zero-point energy": -16.1, "heating to 298 K": 6.4}, "PBE0-D3(BJ)_entropy_at_298_K_J_per_mol_K": 198, "ωB97M-V_Gibbs_energy_at_1_bar_kJ_per_mol": {"298 K": 290, "500 K": 250, "700 K": 211}, "D3(BJ)_dispersion's_part_of_PBE0's_value_kJ_per_mol": 11.3}, "ceilings_on_the_rate": {"method": "A rough ceiling, as no path was searched: the equilibrium constant, times the rate at which the two products would rejoin if every collision of hard spheres 5 Å across did so, and at most kT/h. A barrier to rejoining, a change of spin or the need to line up makes the real rate lower, perhaps by powers of ten. It's the forward rate alone, in the high-pressure limit, so a small molecule at a reactor's pressure can be far slower, and a surface far faster. The rates aren't checked against measurements, and an error of 10 kJ/mol changes one 8-fold at 300 °C. The methods share their entropies, whose error can be tenfold too, and isn't in the spread.", "200 °C": {"log10_of_the_rate_per_s": {"ωB97M-V": -18.9, "PBE0-D3(BJ)": -21.8, "r²SCAN-D4": -21.9, "ωB97M(2)": -27.3, "CCSD(T)": -25.3}, "spread_across_methods_in_powers_of_ten": 8.4, "in_ωB97M-V": {"set_by": "the products' parting", "ΔH_kJ_per_mol": 349, "log10_of_the_prefactor_of_exp(−ΔH/RT)_per_s": 19.6}}, "300 °C": {"log10_of_the_rate_per_s": {"ωB97M-V": -12.2, "PBE0-D3(BJ)": -14.7, "r²SCAN-D4": -14.7, "ωB97M(2)": -19.2, "CCSD(T)": -17.5}, "spread_across_methods_in_powers_of_ten": 7.0, "in_ωB97M-V": {"set_by": "the products' parting", "ΔH_kJ_per_mol": 348, "log10_of_the_prefactor_of_exp(−ΔH/RT)_per_s": 19.5}}, "400 °C": {"log10_of_the_rate_per_s": {"ωB97M-V": -7.5, "PBE0-D3(BJ)": -9.6, "r²SCAN-D4": -9.7, "ωB97M(2)": -13.5, "CCSD(T)": -12.1}, "spread_across_methods_in_powers_of_ten": 5.9, "in_ωB97M-V": {"set_by": "the products' parting", "ΔH_kJ_per_mol": 347, "log10_of_the_prefactor_of_exp(−ΔH/RT)_per_s": 19.4}}}, "species": [{"species": "[WH5]2", "name": "tungsten pentahydride dimer", "formula": "H10W2", "spin": "singlet", "spins_tried": ["singlet", "triplet"], "starts_relaxed": {"by the learned potential": 130, "by DFT, until clearly higher": 6}, "in_PBE0-D3(BJ)": {"bonds_to_the_centre": [{"ligand": "H", "count": 2, "binds": "bridging", "distances_Å": {"W–H": [1.72, 2.144]}, "sum_of_those_bonds'_orders": 0.86, "ligand's_intrinsic_charge_e": -0.09}, {"ligand": "H", "count": 4, "distances_Å": {"W–H": 1.691}, "bond_order": 0.79, "relaxed_force_constant_N_per_m": 234, "ligand's_intrinsic_charge_e": -0.11}, {"ligand": "H", "count": 2, "binds": "bridging", "distances_Å": {"W–H": [1.737, 2.055]}, "sum_of_those_bonds'_orders": 0.84, "ligand's_intrinsic_charge_e": -0.12}, {"ligand": "H", "count": 2, "distances_Å": {"W–H": 1.743}, "bond_order": 0.79, "relaxed_force_constant_N_per_m": 209, "ligand's_intrinsic_charge_e": -0.27}], "angles_degrees": {"H–W–H": [59, 60, 67, 69, 71, 72, 73, 75, 88, 108, 110, 116, 121, 122, 124, 141, 146, 161]}, "distance_between_the_centres_Å": 2.404, "bond_order_between_the_centres": 1.33, "centre's_charge_e": {"intrinsic": 0.69, "Bader": 1.55}, "dipole_moment_D": 0.61, "highest_filled_level_eV": -7.54, "orbital_gap_eV": 4.62, "zero_point_energy_kJ_per_mol": 201.3, "entropy_at_298_K_J_per_mol_K": 336, "strongest_harmonic_infrared_bands_[cm⁻¹,km/mol]": [[1040, 138], [1885, 246], [1923, 144], [1934, 157], [2028, 256]], "atoms_Å": "W 0.000 0.000 0.000; H -0.107 -1.664 0.419; H -1.317 1.038 0.215; H -0.998 -0.138 1.354; H -0.633 0.424 -1.561; H 1.661 0.523 0.077; W -0.583 -1.628 -1.671; H -1.756 -1.110 -0.525; H 1.054 -1.152 -1.337; H -1.006 -1.044 -3.258; H 0.340 -3.018 -1.404; H -1.269 -3.000 -0.968"}}, {"species": "WH5", "name": "tungsten pentahydride", "formula": "H5W", "spin": "doublet", "⟨S²⟩_in_ωB97M-V": 0.755, "starts_relaxed": {"by the learned potential": 16, "by DFT, until clearly higher": 6}, "in_PBE0-D3(BJ)": {"bonds_to_the_centre": [{"ligand": "H", "count": 2, "distances_Å": {"W–H": 1.689}, "bond_order": 0.93, "relaxed_force_constant_N_per_m": 236, "ligand's_intrinsic_charge_e": -0.18}, {"ligand": "H", "count": 2, "distances_Å": {"W–H": 1.663}, "bond_order": 0.89, "relaxed_force_constant_N_per_m": 253, "ligand's_intrinsic_charge_e": -0.08}, {"ligand": "H", "count": 1, "distances_Å": {"W–H": 1.717}, "bond_order": 0.95, "relaxed_force_constant_N_per_m": 227, "ligand's_intrinsic_charge_e": -0.24}], "angles_degrees": {"H–W–H": [60, 71, 113, 115, 116, 121]}, "centre's_charge_e": {"intrinsic": 0.77, "Bader": 1.65}, "centre's_intrinsic_spin_population": 1.16, "dipole_moment_D": 1.26, "highest_filled_level_eV": -6.58, "orbital_gap_eV": 4.07, "zero_point_energy_kJ_per_mol": 92.6, "entropy_at_298_K_J_per_mol_K": 267, "strongest_harmonic_infrared_bands_[cm⁻¹,km/mol]": [[555, 77], [1966, 230], [2004, 126], [2019, 90], [2075, 130]], "atoms_Å": "W 0.000 0.000 0.000; H -0.789 -0.925 -1.173; H 0.955 -0.079 -1.359; H 0.926 1.312 -0.433; H -0.837 1.416 0.384; H 0.559 -0.891 1.357"}}], "notes_on_the_results": {"doubts": ["ωB97M-V's reaction energy is 58 kJ/mol below CCSD(T)'s 418 (both electronic), so the main value is unsure.", "The reaction energy by ωB97M(2) lies 49 kJ/mol outside the range of ωB97M-V, PBE0-D3(BJ) and r²SCAN-D4. Either side may be wrong, as where one determinant describes a species badly."], "remarks": ["The dimer is bridged by 4 H."]}, "run_times": ["search over shapes, conformers and spins, with the learned potential OrbMol-v2, 2 runs (6 to 12 atoms): 21 to 285 s each on 4 vCPUs (AMD EPYC).", "PBE0-D3(BJ) relaxations and vibrations, in the DFT code (12 atoms): 1,146 s on 16 vCPUs (AMD EPYC).", "single points in four functionals, with PBE0's charges and bond orders, in the DFT code (12 atoms): 215 s on 8 vCPUs (AMD EPYC).", "PBE0-D3(BJ) relaxations and vibrations, in the DFT code (6 atoms): 591 s on 4 vCPUs (AMD EPYC).", "single points in four functionals, with PBE0's charges and bond orders, in the DFT code (6 atoms): 93 s on 4 vCPUs (AMD EPYC).", "PBE0 single points without and with spin–orbit coupling, in the DFT code, 2 runs (6 to 12 atoms): 12 to 25 s each on 4 vCPUs (AMD EPYC).", "CCSD(T) in a triple-zeta basis, and MP2 in a quadruple-zeta one, in the DFT code (12 atoms): 91 s on 16 vCPUs (AMD EPYC).", "CCSD(T) in a triple-zeta basis, and MP2 in a quadruple-zeta one, in the DFT code (6 atoms): 39 s on 8 vCPUs (AMD EPYC)."]}